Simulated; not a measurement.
{"formula": "Co2VGa", "space_group": "Fm-3m", "property": "magnetic ground state among collinear orders", "method": {"name": "r²SCAN", "program": "dft", "known_error": "On metals of V to Ni other than oxides and halides in our tests, it told rightly whether a magnet has a net moment or is an antiferromagnet in 82 of 96, made strong magnets' net moments 14% too large on average, and gave moments to 13 of 22 that have no magnetic order."}, "notes": ["The moments are spins alone, and a site's is that within a sphere whose radius is about 0.4 of its atom's shortest bond.", "The polarisation is averaged over about 0.1 eV.", "r²SCAN can give a metal moments that are too large, or that the real one lacks, and can choose the wrong order."], "caution": "Some of these results are doubtful; see the notes after them.", "structure": {"cell": {"a": 5.718}, "sites": [["Co", "8c", 0.25, 0.25, 0.25], ["V", "4a", 0, 0, 0], ["Ga", "4b", 0.5, 0.5, 0.5]], "relaxed_in": "r²SCAN", "starting_structure": "a measured one from the Crystallography Open Database"}, "values": {"magnetic_order": "ferromagnetic", "kind_of_order_is_decided_in_this_method": true, "net_moment_μB_per_formula_unit": 2.0, "magnetisation_T": 0.5, "site_moments_μB": {"Co": 1.12}, "spin_polarisation_at_fermi_level_percent": 100, "whole_band_gap_of_the_insulating_spin_eV": 0.41, "list_of_orders": [{"order": "parallel spins", "energy_meV_per_magnetic_atom": 0}, {"order": "spins opposed in 1/6 of the Co–Co pairs at 2.86 Å", "energy_meV_per_magnetic_atom": 42}, {"order": "spins opposed in 1/3 of the Co–Co pairs at 2.86 Å", "energy_meV_per_magnetic_atom": 105}, {"order": "spins opposed in half of the Co–Co pairs at 2.86 Å", "energy_meV_per_magnetic_atom": 109}, {"order": "spins opposed in all of the Co–Co pairs at 2.86 Å", "energy_meV_per_magnetic_atom": 288}]}, "measured": ["The measured magnetic order is ferromagnetic, at 2 K, by magnetometry, on a single crystal (Manna et al., arXiv:1712.10174, 2017).", "The measured net moment is 2 μB per formula unit, at 2 K, by magnetometry, on a single crystal (Manna et al., arXiv:1712.10174, 2017).", "A real order can be non-collinear, or repeat over a longer distance than any of the few arrangements that are calculated.", "A measured moment includes the orbital part, which a calculation without spin–orbit coupling leaves out.", "Measured: saturation moment per atom 0.49 μB.", "Measured: saturation moment per atom 0.48 μB.", "Measured: saturation moment per atom 0.48 μB (L2_1 Heusler).", "Measured: saturation moment per atom 0.487 μB (L2_1).", "Measured: saturation moment per atom 0.5 μB (2 K, vibrating sample magnetometry)."], "ground_state": {"method": "r²SCAN", "program": "dft", "energy_above_hull_meV_per_atom": 0}, "notes_on_the_results": {"notes": ["By their coarse meshes of k-points, the list's energies can be several meV off.", "This is the lowest state found from eight collinear starts. The list's distances and energies, per Co, are from rougher runs with fewer k-points, on the structure relaxed from parallel spins. With the two compared states relaxed and with the full k-points, the best other state of short period lies 102 meV per Co higher. An order that turns over less often, as with two layers up and two down, lies closer to parallel spins, at +38 meV per Co with the full k-points, but isn't counted as the best other state. The list leaves out further states, from +126 up.", "It is a half-metal, with its gap in the minority spin."]}}